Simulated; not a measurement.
{"formula": "Hf6FeAl2", "space_group": "P-62m", "property": "Bader charges", "method": {"name": "r²SCAN, with Bader's analysis of the density", "program": "our DFT code", "known_error": "In our tests on over 100 crystals, our DFT code's and VASP's mean charges of an element differed by 0.01 e in the median, and by about 0.3 e at most, in perchlorates, where our DFT code's match a calculation with all the electrons."}, "notes": ["Sites are numbered by element in the order of the structure's list, and are given only where an element's atoms differ by 0.05 e or more.", "A Bader charge is not an oxidation state: in a salt it's usually smaller, and in an alloy it also counts how the atoms share the space.", "Our own script averages the atoms' charges, and gives any maximum of the density on a bond between two like atoms of a non-metal or metalloid to those atoms.", "Electrons between the atoms, as in an electride, count as an atom's unless the density has a maximum there.", "The values leave out spin–orbit coupling.", "The remaining notes are on the crystal's structure and ground state.", "r²SCAN puts the magnetic metals Cr, Fe and Co too low in energy beside many of their compounds, so one that has been made can seem unstable, most of all where that element is among its competing phases.", "r²SCAN can give a metal moments that are too large, or that the real one lacks, and can choose the wrong order."], "structure": {"cell": {"a": 7.852, "c": 3.283}, "sites": [["Hf", "3f", 0.3933, 0, 0], ["Hf", "3g", 0.7482, 0, 0.5], ["Fe", "1a", 0, 0, 0], ["Al", "2d", "1/3", "2/3", 0.5]], "relaxed_in": "r²SCAN", "starting_structure": "a calculated one from the Materials Project"}, "values": {"mean_charges_e": {"Hf": 0.81, "Fe": -2.13, "Al": -1.36}, "charges_of_unlike_sites_e": {"Hf1": 0.76, "Hf2": 0.85}, "mean_basin_volumes_Å3": {"Hf": 18.1, "Fe": 20.6, "Al": 23.1}}, "ground_state": {"method": "r²SCAN", "program": "our DFT code", "energy_above_hull_meV_per_atom": 13, "magnetic_order": "antiferromagnetic"}, "run_times": {"this_property": ["Our DFT code, r²SCAN single point with Bader charges (18 atoms, 270 k-points, spin-polarised): 2.4 min on 16 vCPUs (AMD EPYC)."]}}